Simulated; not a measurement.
{"formula": "SrAu6Ge2", "space_group": "C2/m", "property": "electric field gradients and quadrupole couplings", "method": {"name": "r²SCAN", "program": "dft", "known_error": "These runs use's own PAW data, which differ from the ground state's."}, "notes": ["The gradients are for atoms at rest. Vzz is the tensor's principal value of largest size. A coupling is the size of eQVzz/h, for the isotope's tabulated quadrupole moment Q (Stone, IAEA, INDC(NDS)-0833, 2021). A site's number counts its element's sites in the structure's order.", "Spin–orbit coupling is left out, which can move the gradients at and beside Au. In our tests it moved some heavy elements' by next to nothing, and Bi's in Bi₂Se₃ by over half."], "caution": "Some of these results are doubtful; see the notes after them.", "structure": {"cell": {"a": 9.912, "b": 6.99, "c": 5.432, "beta": 93.43}, "sites": [["Sr", "2a", 0, 0, 0], ["Au", "4h", 0, 0.2843, 0.5], ["Au", "8j", 0.2463, 0.2896, 0.255], ["Ge", "4i", 0.3864, 0, 0.0903]], "relaxed_in": "r²SCAN", "starting_structure": "a calculated one from the Alexandria database"}, "values": {"sites": {"Sr": {"Vzz_1e21_V_per_m2": -2.37, "asymmetry": 0.53, "isotope": "87Sr", "quadrupole_coupling_size_MHz": 17.5, "highest_NQR_line_MHz": 2.85}, "Au1": {"Vzz_1e21_V_per_m2": -20.0, "asymmetry": 0.42, "Vzz_axis": "at 19° to its shortest bond (to Au)", "isotope": "197Au", "quadrupole_coupling_size_MHz": 265, "highest_NQR_line_MHz": 136}, "Au2": {"Vzz_1e21_V_per_m2": 20.4, "asymmetry": 0.43, "Vzz_axis": "at 65° to its shortest bond (to Ge)", "isotope": "197Au", "quadrupole_coupling_size_MHz": 270, "highest_NQR_line_MHz": 139}, "Ge": {"Vzz_1e21_V_per_m2": -4.55, "asymmetry": 0.78, "isotope": "73Ge", "quadrupole_coupling_size_MHz": 21.6, "highest_NQR_line_MHz": 3.41}}}, "ground_state": {"method": "r²SCAN", "program": "dft", "energy_above_hull_meV_per_atom": 85, "magnetic_order": "none"}, "notes_on_the_results": {"notes": ["By Löwdin's projections in the DFT code, Au1's d orbitals hold 9.73 electrons, and dxy + dx²−y² − (dxz + dyz)/2 − dz² is +0.03, with z along the axis of Vzz; Au2's d orbitals hold 9.67 electrons, and dxy + dx²−y² − (dxz + dyz)/2 − dz² is −0.05, with z along the axis of Vzz. These counts move charge from anions to cations, so they compare only between sites with like neighbours, and to about 0.03 electron. A positive imbalance makes Vzz more positive, but uneven p orbitals, which aren't counted, often outweigh it.", "The gradient at Au1 and Au2 is less sure than the known error says. Those of linear gold(I) were 11 to 38% too small, and those of square-planar gold(III) up to 1.9 mm/s off, most of all where the measured one is near zero.", "At Sr and Ge, a coarser mesh of k-points may change the gradient by up to a quarter, or by 0.04 × 10²¹ V/m² where it is small."]}, "run_times": {"this_property": ["r²SCAN single point with electric field gradients (9 atoms, 2,112 k-points): 1.8 min on 16 vCPUs (Intel Xeon).", "r²SCAN single point with electric field gradients on a coarser k-mesh as a check (9 atoms, 972 k-points): 2.6 min on 4 vCPUs (Intel Xeon).", "r²SCAN single point (9 atoms, 490 k-points): 29 s on 16 vCPUs (Intel Xeon).", "Together these used 46 vCPU-minutes."]}}